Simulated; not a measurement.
{"formula": "MoTe2", "space_group": "P2_1/m", "property": "vacancy", "of": {"defect": "Mo vacancy", "site": ["Mo", "2e", 0.1791, 0.25, 0.4929], "charge": 0}, "method": {"name": "r²SCAN+rVV10 supercell, relaxed in a fixed cell", "program": "dft", "known_error": "In 25 pure metals the vacancy's energy was 0.3 eV from the measured one on average and up to 1.1 eV off; no alloy or metallic compound was checked, and of magnetic compounds only two oxides, whose O vacancies were 0.3 and 0.9 eV too high."}, "notes": ["It is in a supercell of 48 atoms that repeats every 9.4 Å.", "In the compound the chemical potential of Mo is at most its element's, and wherever it is lower, the vacancy costs less by as much.", "An element's sites are numbered in the order in which the structure lists them.", "The values leave out spin–orbit coupling."], "values": {"formation_energy_with_its_atom_put_in_its_element_eV": 2.57, "the_same_with_no_atom_moved_eV": 3.06, "element_as": "bcc Mo (space group Im-3m)", "change_of_net_moment_muB": 0.0}, "structure": {"cell": {"a": 6.321, "b": 3.493, "c": 14.178, "beta": 92.65}, "sites": [["Mo", "2e", 0.1791, 0.25, 0.4929], ["Mo", "2e", 0.6807, 0.25, 0.0074], ["Te", "2e", 0.0838, 0.25, 0.1022], ["Te", "2e", 0.4078, 0.25, 0.8549], ["Te", "2e", 0.5614, 0.25, 0.3976], ["Te", "2e", 0.9356, 0.25, 0.645]], "relaxed_in": "r²SCAN+rVV10", "starting_structure": "a calculated one from the Materials Project"}, "ground_state": {"method": "r²SCAN+rVV10", "program": "dft", "energy_above_hull_meV_per_atom": 15, "magnetic_order": "none"}, "notes_on_the_results": {"notes": ["Of the sites that DFT relaxed, the cheapest is Mo1.", "Relaxing moves the nearest atoms: 6 Te by 0.03 to 0.45 Å inwards; 2 Mo by 0.05 Å outwards on average. The distances that shorten by 0.4 Å or more, to under 3.6 Å, are 2 Te–Te from 3.51 to 2.94 Å.", "A learned potential (PET-OMat) gave DFT its first guesses. It also pushed the atoms around this vacancy to look for other minima, and the lowest that it reached in that way led DFT to the form that counts. Such a search can miss a still lower one. Also relaxed: Mo2 from its first guess, 0.01 eV higher (its largest move is Te's 0.59 Å and its shortest new contact is Te–Te at 2.93 Å); Mo1 from its first guess, 0.15 eV higher (its largest move is Te's 0.39 Å); Mo2 from the undistorted crystal, 0.15 eV higher (its largest move is Te's 0.39 Å). Part of that comparison is only on the relaxation's coarser k-points.", "The remaining notes are on the crystal's structure and ground state.", "The crystal lies 15 meV per atom above another structure of this formula, a measured one (COD 9009147) in space group P6_3/mmc."]}, "run_times": {"this_property": ["The learned potential PET-OMat, relaxations of a supercell with a vacancy (47 atoms, 2 defect positions): 60 s on 16 vCPUs (Intel Xeon).", "r²SCAN+rVV10 relaxation in a fixed cell, 6 runs (16 k-points): from 53 s (48 atoms, 6 steps) to 1.9 min (47 atoms, 10 steps) on 16 vCPUs (AMD EPYC), summing to 8.9 min.", "r²SCAN+rVV10 single point, 16 runs: from 21 s (12 atoms, 480 k-points) to 2.1 min (47 atoms, 120 k-points) on 16 vCPUs (AMD EPYC), summing to 18 min.", "r²SCAN+rVV10 single point (12 atoms, 64 k-points): 17 s on 4 vCPUs (AMD EPYC).", "Together these used 7.3 vCPU-hours.", "Its runs, timed or not, include those on the perfect crystal, but not any shared ones behind its element's energy."]}}